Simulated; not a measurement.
{"formula": "Sr2Al2O5", "space_group": "Ima2", "property": "spin–orbit splittings at the band edges", "method": {"name": "r²SCAN with spin–orbit coupling", "program": "dft", "known_error": "In our tests on 11 semiconductors with no atom heavier than tellurium, r²SCAN's split-off energies were typically 5% under the measured ones (in Carrier and Wei, arXiv:cond-mat/0403409), while its gaps are usually too narrow, and its spin splittings have had only one test against measurement (Sakano et al., arXiv:1205.3005)."}, "notes": ["The bands, and so the gap, were made self-consistent with spin–orbit coupling, with no atom moved.", "The remaining notes are on the crystal's structure and ground state.", "The gap in r²SCAN is typically 20 to 30% too narrow, by our tests."], "structure": {"cell": {"a": 14.867, "b": 5.547, "c": 5.423}, "sites": [["Sr", "8c", 0.1116, 0.0122, 0], ["Al", "4a", 0, 0, 0.4963], ["Al", "4b", 0.25, 0.572, 0.0237], ["O", "4b", 0.25, 0.6739, 0.33], ["O", "8c", 0.0072, 0.7478, 0.2474], ["O", "8c", 0.1414, 0.0489, 0.4858]], "relaxed_in": "r²SCAN", "starting_structure": "a calculated one from the Alexandria database"}, "values": {"r²SCAN_gap_without_the_coupling_eV": 3.57, "r²SCAN_gap_with_the_coupling_eV": 3.57, "valence_top_at": "Γ", "conduction_bottom_at": "Γ", "valence_spin_splitting_meV": 0, "valence_spin_splitting_coefficient_α_eV_Å": "under 0.05", "conduction_spin_splitting_meV": 0, "conduction_spin_splitting_coefficient_α_eV_Å": "under 0.05"}, "ground_state": {"method": "r²SCAN", "program": "dft", "energy_above_hull_meV_per_atom": 52, "magnetic_order": "none"}, "notes_on_the_results": {"notes": ["Without the coupling, neither edge is a threefold level that lies clear of the other bands, so no split-off energy is given.", "Spins at the valence edge: the band's two branches lie within 1 meV of each other. Near Γ they have no splitting that is linear in k, or one with a coefficient under 0.05 eV Å.", "Spins at the conduction edge: the band's two branches lie within 1 meV of each other. Near Γ they have no splitting that is linear in k, or one with a coefficient under 0.05 eV Å."]}, "run_times": {"this_property": ["r²SCAN+SOC single point with band energies (18 atoms, 36 k-points, with a search for the band edges over many further k-points): 41 s on 16 vCPUs (AMD EPYC)."]}}